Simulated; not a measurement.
{"formula": "Hf6N", "space_group": "P-31m", "property": "electric field gradients and quadrupole couplings", "method": {"name": "r²SCAN", "program": "dft", "known_error": "In our tests on 74 crystals, 83 quadrupole couplings of various elements lay typically 10% from the measured ones, and within 25% four times in five, though small ones can be far off."}, "notes": ["The gradients are for atoms at rest. Vzz is the tensor's principal value of largest size. A coupling is the size of eQVzz/h, for the isotope's tabulated quadrupole moment Q (Stone, IAEA, INDC(NDS)-0833, 2021).", "Spin–orbit coupling is left out, which can move the gradients at and beside Hf. In our tests it moved some heavy elements' by next to nothing, and Bi's in Bi₂Se₃ by over half."], "caution": "Some of these results are doubtful; see the notes after them.", "structure": {"cell": {"a": 5.569, "c": 5.122}, "sites": [["Hf", "6k", 0.327, 0, 0.2535], ["N", "1a", 0, 0, 0]], "relaxed_in": "r²SCAN", "starting_structure": "a calculated one, made by putting other elements into a structure from the Materials Project or the Crystallography Open Database and relaxing it with the learned potential PET-OMat"}, "values": {"sites": {"Hf": {"Vzz_1e21_V_per_m2": -16.7, "asymmetry": 0.27, "isotope": "177Hf", "quadrupole_coupling_size_MHz": 1357, "highest_NQR_line_MHz": 289}, "N": {"Vzz_1e21_V_per_m2": -0.36, "asymmetry": 0.0, "Vzz_axis": "along c", "isotope": "14N", "quadrupole_coupling_size_MHz": 0.179, "highest_NQR_line_MHz": 0.134}}}, "ground_state": {"method": "r²SCAN", "program": "dft", "energy_above_hull_meV_per_atom": 11, "magnetic_order": "none"}, "notes_on_the_results": {"notes": ["By Löwdin's projections, N's p orbital along the axis of Vzz holds 1.42 electrons, and the two across it 1.40 each on average. These counts move charge from anions to cations, so they compare only between sites with like neighbours, and to about 0.03 electron. In our tests an imbalance of under 0.2 electron followed the gradient poorly.", "At Hf, a coarser mesh of k-points may change the gradient by up to a quarter, or by 0.04 × 10²¹ V/m² where it is small.", "The remaining notes are on the crystal's structure and ground state.", "The crystal lies 11 meV per atom above another structure of this formula, one from OQMD in space group P-31c."]}, "run_times": {"this_property": ["r²SCAN single point with electric field gradients, 2 runs (7 atoms): 16 s (1,872 k-points) and 20 s (3,600 k-points) on 16 vCPUs (AMD EPYC).", "r²SCAN single point (7 atoms, 768 k-points): 34 s on 4 vCPUs (AMD EPYC).", "Together these used 12 vCPU-minutes."]}}